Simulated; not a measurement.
{"formula": "As2Se3", "space_group": "Pnma", "property": "point defect", "of": {"defect": "F on Se's site", "site": ["Se", "4c", 0.3675, 0.25, 0.5557]}, "method": {"name": "r²SCAN+rVV10 supercell at one k-point, searched from several starting structures in PBEsol, corrected for its size, and set against HSE06's band edges", "program": "VASP 6.6.1, with our DFT code for the band edges and the permittivity, and pydefect 0.10.1 for the correction", "known_error": "Twenty donors' levels were 0.15 eV from measured ones on average, but the seven deeper than 0.1 eV were 0.4 off and the worst 1.4; formation energies were 0.5 eV off for Schottky and Frenkel pairs, nearly all in halides, and a like calculation of neutral oxygen vacancies was 0.8 eV off."}, "notes": ["Only the nearest neighbours are listed, so longer bonds may be left out."], "caution": "Some of these results are doubtful; see the notes after them.", "structure": {"cell": {"a": 11.735, "b": 3.711, "c": 11.447}, "sites": [["As", "4c", 0.0521, 0.25, 0.1738], ["As", "4c", 0.3696, 0.25, 0.9599], ["Se", "4c", 0.0564, 0.25, 0.6239], ["Se", "4c", 0.2081, 0.25, 0.313], ["Se", "4c", 0.3675, 0.25, 0.5557]], "relaxed_in": "r²SCAN+rVV10", "starting_structure": "a calculated one from the Open Quantum Materials Database"}, "values": {"stable_charges": null, "transition_levels": null, "formation_energy_with_fermi_level_at_valence_band_top_eV": null, "formation_energy_with_fermi_level_in_mid_gap_eV": null}, "ground_state": {"method": "r²SCAN+rVV10", "program": "our DFT code", "energy_above_hull_meV_per_atom": 34, "magnetic_order": "none"}, "notes_on_the_results": {"notes": ["The perfect crystal gains by a distortion that a defect or a carrier set off in another calculation, so it is probably unstable at 0 K, and these numbers are for the undistorted form.", "Charges from +1 to −3 were calculated, in a supercell of 60 atoms whose images lie 11.1 Å apart. There, at one mean-value k-point, away from Γ, VASP relaxed 18 defect structures with PBEsol, and then, with r²SCAN+rVV10, the best at each charge that the defect held. A relaxation stops, often at its first step in the second functional, once it is predicted to gain under 4 meV more in the first or 8 meV in the second, and that gain is counted. One that runs out of steps may have up to 50 meV left. The size correction (after Kumagai and Oba) uses a static permittivity of 10 to over 200 by axis. Of three sites it is on the one that is lowest at a charge of +1, by 0.02 and 0.12 eV in PBEsol. Its other charges were started only there, and on another site its levels may differ.", "The band edges are HSE06's, by our DFT code, 1.3 eV apart. Aligned by the mean electrostatic potential, HSE06's valence-band top lies 0.16 eV below r²SCAN+rVV10's, and its conduction-band bottom 0.23 eV above r²SCAN+rVV10's, whose gap is 0.89 eV with the supercell's settings. Unless it is said below, a deep level stays put while those edges move, so its depth changes by that edge's shift.", "The defect's levels aren't settled, since at a charge of −3 the whole cell rearranged.", "The study goes on without counting those runs of the defect, so none of the numbers below is settled. As the Fermi level rises through the gap, the defect's charge goes from +1 to −1. (+1/−1) lies 0.88 eV above the valence-band top and 0.40 eV below the conduction-band bottom. It takes more than one electron at once (negative U), and there the charge 0 lies 0.25 eV higher.", "At a charge of +1, it has 1 As at 1.81 Å, where Se had 2 As at 2.48 Å (of which 1 As is now 3.16 Å away), and lies 0.6 Å off the site. At a charge of −1, it has 1 As at 1.82 Å, where Se had 2 As at 2.48 Å (of which 1 As is now 2.82 Å away), and lies 0.9 Å off the site, and one As atom has moved 1.4 Å off its site.", "Formation energy, not settled: 0.51 eV with the Fermi level in mid-gap (−0.13 eV at the valence-band top and 0.35 eV at the conduction-band bottom), under the conditions of growth that favour the defect most, with chemical potentials, counted from the elements at 0 K, of −3.02 eV for F and −0.08 eV for Se, in equilibrium with solid As₄Se₄ from the Materials Project and solid AsF₃ from the Materials Project. Where the energy is below zero, the defect would form until it had moved the Fermi level.", "At a charge of 0 the defect can capture an electron from the conduction-band bottom, which frees 0.65 eV. Its luminescence isn't settled, since its levels aren't, so these numbers are only for information. The atoms then move, by 15.7 amu^½ Å in mass-weighted distance, and give 0.64 eV to phonons, so the emission peaks at 0.01 eV. Of that relaxation, 0.14 eV is the correction for the cell's size, mostly for the ions' polarisation beyond it. The motion and its forces are only those within the cell. By the forces that set off that motion, the phonons' mean energy is 10 meV, and so the Huang–Rhys factor is 66. That makes the band 0.18 eV wide at half its height in the cold, and 0.43 eV at 300 K. The two states' parabolas cross 0.00 eV up, which is the classical barrier to capture without light. Any error in HSE06's gap passes into these energies. This capture is at the level (0/−1), 0.63 eV above the valence-band top and 0.65 eV below the conduction-band bottom. That isn't among the levels above, since the state at a charge of 0 misses being stable by 0.25 eV where it comes nearest. In that state, with one unpaired electron and 55% of the atoms' spin on one As, it has 1 As at 1.81 Å, where Se had 2 As at 2.48 Å (of which 1 As is now 3.19 Å away), and lies 0.8 Å off the site.", "At a charge of −3 at least one starting structure didn't settle, or rearranged the whole cell, and is left out. Not every starting structure settled in the search for a distortion that traps an electron at a charge of +1, so a lower state at a charge of 0 may have been missed.", "These further numbers aren't settled. Another state at a charge of −3 isn't counted, since the whole cell rearranged. If it is counted, then by r²SCAN+rVV10's own states, at +1, 0, −1, −2 and −3, (+1/−3) lies 0.40 eV below the conduction-band bottom.", "The remaining notes are on the crystal's structure and ground state.", "The crystal lies 34 meV per atom above another structure of this formula, a measured one (COD 9011471) in space group P2_1/c, whose strongest bonds, judged by their lengths, form layers.", "At its size, the gap in r²SCAN+rVV10 is typically 20 to 40% too narrow, by our tests, and can be under half the real one."]}, "run_times": {"this_property": ["Our DFT code, r²SCAN single point, 2 runs (20 atoms): 15 s (16 k-points) and 38 s (90 k-points) on 4 vCPUs (AMD EPYC).", "Our DFT code, r²SCAN single point with band energies, 3 runs (20 atoms, 48 k-points): from 15 s (bands at 15 k-points) to 61 s (bands at 89 k-points) on 16 vCPUs, summing to 93 s.", "Our DFT code, r²SCAN single point with band energies (20 atoms, 48 k-points, bands at 4 k-points): 29 s on 4 vCPUs (AMD EPYC).", "Our DFT code, HSE06 single point with band energies (20 atoms, 32 k-points, bands at 4 k-points): 4.0 min on 32 vCPUs (AMD EPYC).", "Our DFT code, r²SCAN DFPT Γ-point phonons, permittivity and Born charges with their ground state (20 atoms, 48 k-points, 400-point k-mesh for the field's response in a reduced basis): 48 min on 16 vCPUs (AMD EPYC).", "Our DFT code, r²SCAN DFPT permittivity and Born charges with their ground state (20 atoms, 180 k-points, further k-points of its own for the field's response): 6.8 min on 16 vCPUs (AMD EPYC).", "Our DFT code, r²SCAN DFPT Γ-point phonons with their ground state (20 atoms, 180 k-points): 4.2 min on 16 vCPUs (AMD EPYC).", "pydefect, finite-size charge corrections, 23 runs: 2 to 4 s each on 4 vCPUs, summing to 57 s.", "Its runs, timed or not, include those on the perfect crystal, and any on an element, but not those behind its hull of competing phases."]}}